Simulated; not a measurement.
{"material": "amorphous SiO₂/largely crystalline HfO₂ with an oxide layer of Ti, at 10.9×10¹⁴ cations/cm²", "family": "thinner and thicker dipole layers between amorphous silica and largely crystalline hafnia", "design": {"dopant": "Ti", "codopant": null, "share": 50, "cations": 12}, "added_cations_1e14_per_cm2": {"Ti": 10.88}, "method": "Learned potentials made this structure. NEP89 quenched the two films, and PET-MAD relaxed them, and then, with every mass set to 25 u, melted the middle of the stack at 5000 K, held it at 3200 K for 4.5 ps, cooled it to 1400 K in 9 ps and then to 100 K, and relaxed it. r²SCAN at 500 eV (PAW, Γ point, dipole correction) then relaxed it for up to 12 steps, towards 0.12 eV/Å. Atoms tagged 0 stayed where the potentials put them, and those tagged 2 moved as one body. The undoped stacks' and crystalline oxides' values were calculated beforehand in the DFT code, with the same PAW files. A threshold shift is the vacuum step of a blank, which is the same stack with a layer of HfO₂, less this stack's. The blank's layer has as many cations as this one. What HSE06 adds to the blank is taken from a blank with eight. No cell was tested for whether bonds still join the silica to the hafnia.", "check_against_measurements": "At this dose the method failed its check. With La, Al and Y, mean shifts from the blank were 0.37 V off, where predicting no shift gives 0.29, though the three came out in the measured order. From the stack with no layer, which wasn't the check's zero, they were 0.20 V off. The measured values were interpolated or scaled from other doses, and the other elements and quantities are unchecked at this one. Measured with Ti alone, in other stacks: about +0.25 V for 1 nm of its oxide (Maeng et al., Applied Physics Letters 96, 082905, 2010).", "limits": "There is no silicon channel, gate metal or fixed charge, and the layer was put at the interface by hand. The potentials have no explicit long-range electrostatics. PET-MAD's energies favour large dipoles more than r²SCAN's do, so it probably exaggerates differences between layers. The slab's free faces can set its gap. The melt's height is fixed by an assumed volume for each oxide, which the added thickness mostly repeats.", "note": "This is one small glass. Its step scatters from glass to glass by 0.6 to 1.2 V, depending on the layer, so only the mean of many is a prediction. A state's shares are as the DFT code divides it among the atoms, and another division would give other shares.", "zero_of_the_shifts": "The blank only adds HfO₂ to HfO₂, which should shift nothing, yet its vacuum step lies 0.41 ± 0.05 V from that of the stack with no layer, for an unknown cause. So the zero of these shifts is unsure by about that much, and those from the blank were mostly more negative than the measured ones. This layer's mean shift is negative from the blank and positive from the stack with no layer, so the calculation doesn't show which way it moves a threshold.", "threshold_shift_of_all_cells_V": {"mean": -0.198, "standard_error": 0.073, "cells": 126, "mean_from_the_stack_with_no_layer": 0.211}, "r2SCAN": {"vacuum_step_hafnia_less_silica_eV": -1.932, "slab_gap_eV": 3.205, "highest_filled_state_shares": {"Si": 0.0, "O": 0.95, "Hf": 0.02, "Ti": 0.03}, "lowest_empty_state_shares": {"Si": 0.0, "O": 0.21, "Hf": 0.04, "Ti": 0.75}, "threshold_shift_V": 0.003, "largest_force_left_eV_per_angstrom": 0.118, "dopants": {"Ti": {"effective_coordination_number": 4.63, "oxygen_bond_angstrom": 1.883, "share_of_its_oxygens_on_Si": 0.33, "share_of_its_oxygens_on_Hf": 0.53}}, "Si_O_Si_bridges": 41, "oxygens_on_one_Si": 14, "O_O_bonds": 0}, "structure_from_the_learned_potentials": {"cell_angstrom": [10.5, 10.5, 30.0], "elements": "Si Si O O Si O O Si O Si Si Si O O O O Si Si O O O O Si O O O O O Si O Si O O O O O Si O Si O Si O O O O O O O O O Si O Si Si Si Si O Si O O O O O Si Si O O O O O O Si O Hf O Hf O O O O O O O O O Hf O Hf Hf O O O O O O Hf Hf O Hf Hf O O O O O O Hf Hf O Hf Hf Hf O O Hf O Hf O O Hf O Hf O O Hf Hf O Hf O O O O O O Hf O O O O Hf O Hf O O O O O Ti Ti Ti Ti O O O Ti O O O O Ti Ti O O O O O O Ti O O O Ti Ti O O O O O Ti Ti", "tags": "011000010001101000101101010110100101011010111000000101110001111011010101222121111121211212211212111121122221112122212222222212112221112211221111111111111111111111111111111111111111", "positions_angstrom": [[4.136, 7.156, 6.252], [7.75, 10.396, 14.751], [7.53, 3.271, 11.121], [8.192, 3.64, 8.57], [0.783, 10.255, 5.904], [3.46, 0.611, 8.936], [5.888, 6.121, 8.471], [5.896, 6.862, 11.516], [10.328, 5.417, 7.849], [1.398, 2.364, 6.398], [1.23, 7.497, 5.823], [5.493, 8.969, 13.681], [3.089, 5.081, 10.862], [1.045, 3.868, 5.974], [4.952, 3.273, 10.687], [9.166, 0.664, 8.769], [3.33, 0.616, 7.329], [4.938, 7.411, 8.867], [7.001, 9.554, 13.596], [4.761, 0.127, 6.789], [8.627, 1.819, 16.806], [7.309, 7.389, 10.918], [5.347, 4.935, 7.448], [3.208, 1.242, 11.479], [4.253, 4.158, 8.358], [5.469, 7.575, 12.896], [7.31, 9.97, 7.005], [1.106, 6.348, 9.93], [8.853, 6.999, 10.63], [4.71, 5.647, 6.133], [8.663, 3.828, 10.106], [0.608, 2.029, 7.778], [0.932, 1.259, 5.268], [1.021, 0.767, 9.98], [3.703, 7.352, 7.811], [2.473, 2.91, 9.68], [5.804, 9.42, 7.073], [6.835, 6.107, 15.299], [0.33, 5.146, 14.082], [8.168, 1.87, 6.624], [10.404, 1.617, 9.187], [9.794, 10.191, 6.5], [0.148, 3.639, 14.66], [6.02, 5.307, 11.87], [2.158, 7.334, 12.102], [0.265, 6.257, 5.38], [1.03, 7.616, 7.452], [5.348, 8.243, 6.005], [2.071, 10.156, 6.922], [5.714, 8.797, 8.577], [7.937, 3.423, 6.997], [9.966, 2.853, 10.151], [8.584, 0.428, 7.247], [2.534, 1.333, 10.045], [3.708, 3.919, 9.886], [1.802, 5.937, 11.354], [6.418, 3.913, 6.82], [10.377, 4.962, 6.287], [2.784, 7.264, 5.395], [4.722, 7.273, 10.453], [9.782, 7.742, 11.732], [8.967, 5.358, 10.565], [9.38, 5.908, 14.316], [0.256, 6.779, 8.618], [6.095, 3.692, 11.752], [6.773, 1.142, 15.104], [2.973, 2.084, 6.699], [9.413, 7.512, 9.172], [0.846, 8.879, 5.053], [0.883, 5.181, 12.532], [8.918, 4.305, 6.042], [8.393, 5.823, 15.634], [3.615, 0.277, 24.883], [10.235, 7.274, 23.42], [6.101, 2.025, 23.12], [8.581, 5.518, 20.841], [6.099, 5.524, 23.127], [7.459, 7.278, 21.03], [0.573, 1.457, 16.31], [7.411, 3.723, 21.095], [7.481, 8.614, 18.903], [7.022, 2.335, 19.035], [0.85, 9.023, 23.127], [9.964, 1.993, 19.312], [0.847, 5.525, 23.133], [4.29, 9.62, 17.059], [3.407, 2.146, 14.107], [2.322, 2.025, 24.512], [3.362, 9.035, 20.826], [8.864, 3.773, 24.888], [8.824, 2.03, 22.924], [1.444, 10.068, 12.359], [4.63, 9.322, 19.216], [3.577, 2.032, 22.928], [4.617, 2.216, 19.628], [10.235, 3.775, 23.416], [8.612, 2.019, 20.765], [1.075, 6.84, 17.556], [0.707, 3.724, 19.628], [0.916, 0.335, 19.559], [6.1, 9.024, 23.124], [1.873, 9.024, 19.426], [9.935, 3.709, 21.276], [3.576, 9.023, 22.931], [3.613, 3.774, 24.886], [8.822, 5.524, 22.931], [2.321, 5.523, 24.516], [0.805, 7.222, 19.557], [8.812, 6.977, 16.755], [8.63, 8.956, 20.745], [2.321, 9.023, 24.515], [5.797, 0.549, 19.65], [8.864, 0.277, 24.878], [8.862, 7.274, 24.89], [7.57, 9.023, 24.512], [2.27, 0.374, 21.072], [10.238, 0.275, 23.411], [6.422, 3.773, 24.937], [3.572, 5.524, 22.93], [7.572, 2.025, 24.508], [3.612, 7.274, 24.884], [4.988, 0.275, 23.413], [6.425, 0.276, 24.937], [1.172, 3.773, 24.943], [3.407, 5.439, 20.793], [7.57, 5.523, 24.514], [4.758, 7.314, 21.123], [2.236, 5.022, 16.975], [1.175, 0.276, 24.938], [1.172, 7.276, 24.947], [6.422, 7.275, 24.94], [2.697, 0.294, 17.609], [9.914, 8.925, 19.122], [0.476, 3.933, 17.531], [4.984, 3.774, 23.412], [8.824, 9.021, 22.929], [4.814, 3.891, 21.345], [4.808, 5.345, 19.324], [0.85, 2.026, 23.124], [4.985, 7.272, 23.414], [4.722, 0.208, 21.339], [6.039, 7.109, 19.486], [9.995, 7.372, 21.254], [2.258, 7.135, 20.959], [5.407, 7.553, 17.552], [7.187, 5.403, 19.311], [7.917, 9.519, 16.126], [6.882, 1.9, 17.023], [5.181, 2.219, 14.712], [2.587, 1.46, 16.157], [3.203, 2.098, 20.888], [5.888, 3.008, 13.201], [10.028, 0.206, 21.18], [2.827, 8.382, 16.253], [5.282, 6.799, 15.935], [1.352, 5.899, 15.177], [1.96, 2.086, 19.409], [4.408, 10.019, 13.161], [0.49, 8.503, 14.358], [1.227, 7.78, 15.986], [0.196, 10.434, 15.279], [6.006, 0.339, 17.648], [4.326, 0.69, 15.788], [0.033, 9.222, 16.694], [5.727, 3.092, 16.236], [7.49, 0.26, 20.722], [3.943, 5.675, 16.139], [8.75, 8.619, 17.452], [2.238, 3.741, 21.155], [10.061, 5.531, 19.511], [9.228, 0.341, 14.273], [2.925, 0.548, 13.104], [0.78, 8.461, 12.543], [8.561, 4.37, 16.287], [2.827, 3.173, 16.659], [2.17, 5.225, 19.087], [5.158, 8.582, 15.233], [1.905, 0.207, 14.736], [5.988, 3.857, 19.854], [9.928, 3.092, 16.303]]}, "structure_after_r2SCAN": {"cell_angstrom": [10.5, 10.5, 30.0], "elements": "Si Si O O Si O O Si O Si Si Si O O O O Si Si O O O O Si O O O O O Si O Si O O O O O Si O Si O Si O O O O O O O O O Si O Si Si Si Si O Si O O O O O Si Si O O O O O O Si O Hf O Hf O O O O O O O O O Hf O Hf Hf O O O O O O Hf Hf O Hf Hf O O O O O O Hf Hf O Hf Hf Hf O O Hf O Hf O O Hf O Hf O O Hf Hf O Hf O O O O O O Hf O O O O Hf O Hf O O O O O Ti Ti Ti Ti O O O Ti O O O O Ti Ti O O O O O O Ti O O O Ti Ti O O O O O Ti Ti", "tags": "011000010001101000101101010110100101011010111000000101110001111011010101222121111121211212211212111121122221112122212222222212112221112211221111111111111111111111111111111111111111", "positions_angstrom": [[4.136, 7.156, 6.252], [8.149, 10.199, 14.569], [7.594, 3.222, 11.109], [8.192, 3.64, 8.57], [0.783, 10.255, 5.904], [3.46, 0.611, 8.936], [5.888, 6.121, 8.471], [5.934, 6.797, 11.494], [10.328, 5.417, 7.849], [1.398, 2.364, 6.398], [1.23, 7.497, 5.823], [5.827, 8.882, 13.636], [3.222, 5.093, 10.79], [1.045, 3.868, 5.974], [5.004, 3.176, 10.649], [9.166, 0.664, 8.769], [3.33, 0.616, 7.329], [4.938, 7.411, 8.867], [7.382, 9.313, 13.452], [4.761, 0.127, 6.789], [9.011, 1.602, 16.598], [7.347, 7.344, 10.928], [5.347, 4.935, 7.448], [3.286, 1.132, 11.473], [4.253, 4.158, 8.358], [5.568, 7.464, 12.924], [7.31, 9.97, 7.005], [1.164, 6.326, 9.882], [8.89, 6.961, 10.644], [4.71, 5.647, 6.133], [8.707, 3.807, 10.09], [0.608, 2.029, 7.778], [0.932, 1.259, 5.268], [1.032, 0.746, 9.998], [3.703, 7.352, 7.811], [2.499, 2.885, 9.756], [5.804, 9.42, 7.073], [7.171, 5.95, 15.198], [0.612, 4.996, 13.976], [8.168, 1.87, 6.624], [10.422, 1.595, 9.185], [9.794, 10.191, 6.5], [0.46, 3.472, 14.513], [6.027, 5.231, 11.804], [2.254, 7.284, 12.034], [0.265, 6.257, 5.38], [1.03, 7.616, 7.452], [5.348, 8.243, 6.005], [2.071, 10.156, 6.922], [5.714, 8.797, 8.577], [7.937, 3.423, 6.997], [10.011, 2.846, 10.135], [8.584, 0.428, 7.247], [2.55, 1.299, 10.072], [3.765, 3.866, 9.876], [1.909, 5.899, 11.264], [6.418, 3.913, 6.82], [10.377, 4.962, 6.287], [2.784, 7.264, 5.395], [4.764, 7.287, 10.465], [9.847, 7.672, 11.737], [9.013, 5.328, 10.563], [9.677, 5.753, 14.238], [0.256, 6.779, 8.618], [6.147, 3.618, 11.705], [7.109, 0.901, 14.933], [2.973, 2.084, 6.699], [9.428, 7.508, 9.192], [0.846, 8.879, 5.053], [1.059, 5.066, 12.411], [8.918, 4.305, 6.042], [8.717, 5.643, 15.558], [4.173, -0.042, 24.722], [10.792, 6.956, 23.258], [6.659, 1.706, 22.958], [9.1, 5.214, 20.692], [6.656, 5.205, 22.966], [7.997, 6.981, 20.836], [0.946, 1.283, 16.11], [7.974, 3.4, 20.927], [7.918, 8.429, 18.761], [7.512, 2.018, 18.873], [1.407, 8.704, 22.966], [10.491, 1.673, 19.108], [1.405, 5.207, 22.972], [4.661, 9.396, 16.975], [3.604, 1.891, 14.133], [2.88, 1.707, 24.35], [3.874, 8.712, 20.68], [9.421, 3.455, 24.727], [9.382, 1.711, 22.763], [1.585, 9.981, 12.389], [5.075, 9.067, 19.049], [4.135, 1.713, 22.766], [5.127, 1.867, 19.51], [10.792, 3.456, 23.255], [9.19, 1.685, 20.605], [1.48, 6.602, 17.399], [1.221, 3.42, 19.448], [1.508, 0.029, 19.277], [6.657, 8.705, 22.963], [2.379, 8.672, 19.297], [10.498, 3.372, 21.112], [4.133, 8.704, 22.77], [4.17, 3.455, 24.725], [9.379, 5.205, 22.77], [2.878, 5.205, 24.355], [1.312, 6.899, 19.435], [9.178, 6.778, 16.681], [9.164, 8.676, 20.609], [2.878, 8.704, 24.354], [6.341, 0.214, 19.51], [9.421, -0.042, 24.717], [9.42, 6.956, 24.728], [8.127, 8.704, 24.351], [2.815, 0.064, 20.85], [10.795, -0.044, 23.25], [6.98, 3.454, 24.776], [4.13, 5.205, 22.768], [8.129, 1.707, 24.347], [4.17, 6.955, 24.723], [5.545, -0.044, 23.252], [6.982, -0.042, 24.776], [1.73, 3.454, 24.782], [3.938, 5.13, 20.621], [8.127, 5.204, 24.353], [5.298, 7.01, 20.935], [2.634, 4.801, 16.8], [1.732, -0.043, 24.776], [1.73, 6.958, 24.786], [6.979, 6.956, 24.779], [2.969, -0.011, 17.529], [10.392, 8.579, 18.977], [0.882, 3.708, 17.371], [5.542, 3.455, 23.251], [9.381, 8.702, 22.768], [5.379, 3.617, 21.185], [5.329, 5.022, 19.143], [1.407, 1.708, 22.963], [5.542, 6.954, 23.252], [5.28, -0.149, 21.194], [6.559, 6.79, 19.305], [10.53, 7.063, 21.114], [2.786, 6.804, 20.834], [5.8, 7.245, 17.424], [7.707, 5.095, 19.163], [8.456, 9.361, 15.95], [7.271, 1.635, 16.872], [5.467, 1.97, 14.644], [2.913, 1.247, 16.07], [3.718, 1.78, 20.725], [5.967, 2.915, 13.152], [10.568, -0.096, 21.011], [3.305, 8.065, 16.113], [5.591, 6.634, 15.767], [1.695, 5.715, 15.025], [2.488, 1.818, 19.247], [4.808, 10.02, 13.135], [0.711, 8.283, 14.32], [1.64, 7.59, 15.877], [0.524, 10.209, 15.157], [6.453, 0.049, 17.494], [4.67, 0.507, 15.791], [0.52, 9.054, 16.646], [6.096, 2.833, 16.125], [8.029, -0.032, 20.59], [4.322, 5.416, 15.928], [9.198, 8.429, 17.336], [2.779, 3.454, 20.979], [10.566, 5.22, 19.377], [9.606, 0.179, 14.059], [3.173, 0.359, 13.076], [0.878, 8.378, 12.498], [8.91, 4.189, 16.202], [3.226, 2.934, 16.59], [2.653, 4.983, 18.909], [5.616, 8.524, 15.211], [2.301, -0.18, 14.742], [6.537, 3.556, 19.704], [10.28, 2.914, 16.154]]}, "run_times": ["melt and quench of 2 cells with the learned potential PET-MAD, 64 runs (180 atoms): 2,387 to 5,662 s each on 4 vCPUs (AMD EPYC, Intel Xeon).", "r²SCAN relaxation, 128 runs (180 atoms): 97 to 650 s each on 16 vCPUs (AMD EPYC, Intel Xeon).", "HSE06 single point, 4 runs (180 atoms): 464 to 600 s each on 16 vCPUs (AMD EPYC)."]}